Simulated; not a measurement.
{"formula": "Ca2HfPt4Si3", "space_group": "P-4m2", "property": "Bader charges", "method": {"name": "r²SCAN, with Bader's analysis of the density", "program": "our DFT code", "known_error": "In our tests on over 100 crystals, our DFT code's and VASP's mean charges of an element differed by 0.01 e in the median, and by about 0.3 e at most, in perchlorates, where our DFT code's match a calculation with all the electrons."}, "notes": ["Sites are numbered by element in the order of the structure's list, and are given only where an element's atoms differ by 0.05 e or more.", "A Bader charge is not an oxidation state: in a salt it's usually smaller, and in an alloy it also counts how the atoms share the space.", "Our own script averages the atoms' charges, and gives any maximum of the density on a bond between two like atoms of a non-metal or metalloid to those atoms.", "Electrons between the atoms, as in an electride, count as an atom's unless the density has a maximum there.", "The values leave out spin–orbit coupling."], "structure": {"cell": {"a": 4.156, "c": 10.658}, "sites": [["Ca", "2g", 0, 0.5, 0.2655], ["Hf", "1a", 0, 0, 0], ["Pt", "1c", 0.5, 0.5, 0.5], ["Pt", "1d", 0, 0, 0.5], ["Pt", "2g", 0, 0.5, 0.849], ["Si", "1b", 0.5, 0.5, 0], ["Si", "2g", 0, 0.5, 0.6253]], "relaxed_in": "r²SCAN", "starting_structure": "a calculated one from the Alexandria database"}, "values": {"mean_charges_e": {"Ca": 1.43, "Hf": 1.67, "Pt": -1.57, "Si": 0.57}, "charges_of_unlike_sites_e": {"Pt1": -1.24, "Pt2": -1.25, "Pt3": -1.88, "Si1": -0.07, "Si2": 0.9}, "mean_basin_volumes_Å3": {"Ca": 13.0, "Hf": 14.3, "Pt": 25.2, "Si": 14.3}}, "ground_state": {"method": "r²SCAN", "program": "our DFT code", "energy_above_hull_meV_per_atom": 73, "magnetic_order": "none"}, "run_times": {"this_property": ["Our DFT code, r²SCAN single point with Bader charges (10 atoms, 486 k-points): 46 s on 4 vCPUs (AMD EPYC)."]}}